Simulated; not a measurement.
{"formula": "LiAu3TiTe4", "space_group": "P-43m", "property": "band gap", "method": {"name": "HSE06, without phonons or spin–orbit coupling, but for the values that name the coupling", "program": "dft", "known_error": "In our tests on 150 semiconductors to which it gave 1 to 4 eV, HSE06 missed the measured gap by 0.3 eV on average, and was up to about 1 eV too narrow in ionic ones."}, "notes": ["HSE06's band edges were sought on its k-mesh, at points where the ground state's bands lie at or near their edges, and where its own levels pointed to a narrower gap. So a place that symmetry doesn't fix is usually taken from those bands, and is only rough.", "The change that spin–orbit coupling makes to the gap is from HSE06 made self-consistent with it.", "In our tests on 16 gaps under 4 eV, HSE06 with the coupling was 0.2 eV narrower than measured on average, and it can be 1 eV narrower in an ionic crystal.", "Coordinates of k are in the reciprocal axes of the conventional cell."], "structure": {"cell": {"a": 6.298}, "sites": [["Li", "1a", 0, 0, 0], ["Au", "3c", 0, 0.5, 0.5], ["Ti", "1b", 0.5, 0.5, 0.5], ["Te", "4e", 0.2535, 0.2535, 0.2535]], "relaxed_in": "r²SCAN+rVV10", "starting_structure": "a calculated one from the Open Quantum Materials Database"}, "values": {"band_gap_eV": 1.52, "gap_type": "indirect", "valence_top_at": "R", "conduction_bottom_at": "near k = (0.17, 0.17, 0.17)", "least_direct_gap_eV": 1.77, "least_direct_gap_at": "near k = (0.5, 0.5, 0.33)", "band_gap_with_spin_orbit_eV": 1.43, "least_direct_gap_with_spin_orbit_eV": 1.73}, "ground_state": {"method": "r²SCAN+rVV10", "program": "dft", "energy_above_hull_meV_per_atom": 63, "band_gap_eV": 1.1, "band_gap_with_spin_orbit_eV": 1.05, "magnetic_order": "none"}, "run_times": {"this_property": ["HSE06 single point with band energies, 2 runs (9 atoms): 19 s (3×3×3 k-mesh, bands at 4 k-points) and 39 s (54 k-points, bands at 5 k-points) on 16 vCPUs (Intel Xeon).", "HSE06+SOC single point with band energies (9 atoms, 3×3×3 k-mesh, bands at 4 k-points): 3.8 min on 16 vCPUs (Intel Xeon).", "Together these used 75 vCPU-minutes."]}}